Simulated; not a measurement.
{"formula": "Sr2IrPt3Ge4", "space_group": "P-4m2", "property": "relaxed structure and formation energy", "method": {"name": "r²SCAN", "program": "our DFT code", "known_error": "On alloys and other crystals with few anions or none in our tests, it missed measured formation enthalpies by 0.05 eV per atom and volumes by 1.5% on average. Its competing phases and elements may have used any of our builds. Put on one zero, their energies agreed within 0.13 meV per atom in nine of ten, but about one magnetic run in fifty ended in another state."}, "notes": ["A learned potential took the relaxation's first steps, and DFT finished it. No distortion of lower symmetry was looked for, except any that an order of spins or orbitals brings, so the crystal may be unstable against one.", "The values with spin–orbit coupling rest on a further run, with no atom moved. All the others leave it out. In our tests on six compounds, our DFT code and VASP differed by 0.01 eV per atom on average in the coupling's effect on the formation energy.", "The hull is built from a list of measured and predicted phases of these elements, in the same method. Most of those were relaxed by a learned potential and then loosely by DFT, which in a few left the potential's cell as it was.", "In our tests the cohesive energies of 22 transition metals missed by 0.4 eV per atom on average, and a compound carries its elements' errors in proportion.", "The states at the Fermi level are averaged over about 0.1 eV.", "A label such as Pt1 counts that element's sites, in the structure's order.", "The formation energy is relative to fcc Sr (ferromagnetic in r²SCAN, unlike the real metal; the moments lower that metal by about 8 meV per Sr atom), fcc Ir, fcc Pt and diamond Ge.", "Our list of phases has no other structure of this formula, so none was compared."], "values": {"formation_energy_eV_per_atom": -0.805, "energy_above_hull_meV_per_atom": 19, "cohesive_energy_eV_per_atom": 5.13, "band_gap_eV": 0.0, "states_at_fermi_level_per_eV_per_atom": 0.39, "unenhanced_sommerfeld_coefficient_mJ_per_K2_per_mol_of_atoms": 0.91, "density_g_per_cm3": 10.72, "volume_Å3_per_atom": 19.26, "magnetic_order": "none", "formation_energy_with_spin_orbit_eV_per_atom": -0.788, "band_gap_with_spin_orbit_eV": 0.0, "states_at_fermi_level_with_spin_orbit_per_eV_per_atom": 0.38, "dimensions_of_bonding": 3, "is_polar": false, "nearest_neighbours_Å": {"Pt–Ge": 2.53, "Ir–Ge": 2.54, "Sr–Pt": 3.27}, "neighbours": {"Sr": "6 Pt (4 at 3.27 and 2 at 3.42 Å), 8 Ge (4 at 3.29 and 4 at 3.36 Å) and 2 Ir at 3.42 Å", "Ir": "4 Ge at 2.54 Å, 4 Pt at 3.02 Å and 4 Sr at 3.42 Å", "Pt1": "4 Ge at 2.54 Å, 4 Ir at 3.02 Å and 4 Sr at 3.42 Å", "Pt2": "5 Ge (4 at 2.53 and 1 at 2.55 Å) and 4 Sr at 3.27 Å", "Ge1 and Ge2": "4 Pt at 2.53 Å, 4 Ge at 3.02 Å and 4 Sr at 3.36 Å [distorted cuboctahedron]", "Ge3": "2 Ir at 2.54 Å, 3 Pt (2 at 2.54 and 1 at 2.55 Å) and 4 Sr at 3.29 Å"}, "lowest_mixture_of_other_formulas": [{"formula": "SrPt2Ge2", "space_group": "P2_1/c", "share_of_atoms": 0.5, "formation_energy_eV_per_atom": -0.858, "structure_is_by_analogy": true}, {"formula": "SrIrPtGe2", "space_group": "P4/nmm", "share_of_atoms": 0.5, "formation_energy_eV_per_atom": -0.79, "structure_is_by_analogy": true}], "energy_above_that_mixture_meV_per_atom": 19}, "structure": {"cell": {"a": 4.277, "c": 10.525}, "sites": [["Sr", "2g", 0, 0.5, 0.2538], ["Ir", "1a", 0, 0, 0], ["Pt", "1b", 0.5, 0.5, 0], ["Pt", "2g", 0, 0.5, 0.6276], ["Ge", "1c", 0.5, 0.5, 0.5], ["Ge", "1d", 0, 0, 0.5], ["Ge", "2g", 0, 0.5, 0.8701]], "relaxed_in": "r²SCAN", "before_relaxation": {"source": "a calculated one from the Alexandria database", "space_group": "P-4m2", "cell": {"a": 4.309, "c": 10.629}, "sites": [["Sr", "2g", 0, 0.5, 0.2538], ["Ir", "1a", 0, 0, 0], ["Pt", "1b", 0.5, 0.5, 0], ["Pt", "2g", 0, 0.5, 0.6298], ["Ge", "1c", 0.5, 0.5, 0.5], ["Ge", "1d", 0, 0, 0.5], ["Ge", "2g", 0, 0.5, 0.8701]]}}, "notes_on_the_results": {"notes": ["No lower state came from starting with parallel or opposed spins. The first, coarse run had moments, which died in the relaxation."]}, "run_times": {"relaxation_and_ground_state": ["The learned potential PET-MAD, first guess at the structure, which DFT may not use (10 atoms): 12 s on 4 vCPUs (AMD EPYC).", "Our DFT code, r²SCAN single point, 9 runs (10 atoms): from 10 s (192 k-points, light settings) to 21 s (192 k-points, spin-polarised, light settings) on 4 vCPUs (AMD EPYC), summing to 2.4 min.", "Our DFT code, r²SCAN single point, 3 runs (20 atoms, spin-polarised, light settings): from 17 s (100 k-points) to 24 s (128 k-points) on 16 vCPUs (AMD EPYC), summing to 64 s.", "Our DFT code, r²SCAN relaxation, 2 runs (10 atoms, 196 k-points, spin-polarised, 5 steps): 17 to 20 s each on 16 vCPUs (AMD EPYC).", "Our DFT code, r²SCAN single point with band energies (10 atoms, 256 k-points, bands at 115 k-points): 16 s on 16 vCPUs (AMD EPYC).", "Our DFT code, r²SCAN single point with density of states (10 atoms, 147 k-points, 1,176-point k-mesh for the density of states): 13 s on 16 vCPUs (AMD EPYC).", "Our DFT code, r²SCAN+SOC single point with density of states (10 atoms, 147 k-points, 1,176-point k-mesh for the density of states): 41 s on 16 vCPUs (AMD EPYC).", "Together these used 56 vCPU-minutes."]}}